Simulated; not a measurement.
{"formula": "CsBaNbS4", "space_group": "P2_1/m", "property": "effective masses", "method": {"name": "r²SCAN+rVV10 without spin–orbit coupling or phonons, as the bare bands' conductivity masses, averaged over each edge's carriers at 300 K", "program": "The DFT code and BoltzTraP2 26.3.1", "known_error": "In our tests against HSE06 with spin–orbit coupling, r²SCAN's mean masses were 8% off for the electrons of 12 semiconductors and 13% off for the holes of nine, which were mostly too light."}, "notes": ["A carrier's mass is the harmonic mean over directions.", "The distance to the next band is the least at one k-point, among the states within 0.1 eV of the edge.", "Coordinates of k are in the reciprocal axes of the conventional cell.", "The remaining notes are on the crystal's structure and ground state.", "The gap in r²SCAN+rVV10 is typically 20 to 30% too narrow, by our tests."], "caution": "The crystal's structure or ground state is in some doubt; see the notes after the results.", "values": {"electron_mass_mₑ": 1.8, "electron_masses_by_direction_mₑ": {"along b": 0.9, "at 9° from [10−1]": 3.2, "at 11° from [101]": 3.6}, "electron_density_of_states_mass_mₑ": 2.2, "effective_density_of_conduction_states_at_300_K_per_cm3": 8.4e+19, "conduction_bottom_at": "Γ", "distance_to_the_next_conduction_band_eV": 0.15, "hole_mass_mₑ": 1.8, "hole_masses_by_direction_mₑ": {"along b": 0.72, "at 6° from a": 4.2, "at 6° from the normal to the ab plane": 30}, "hole_density_of_states_mass_mₑ": 3.7, "effective_density_of_valence_states_at_300_K_per_cm3": 1.8e+20, "valence_top_at": "near k = (0.4, 0, −0.66)", "distance_to_the_next_valence_band_eV": 0.03}, "structure": {"cell": {"a": 7.017, "b": 7.012, "c": 9.679, "beta": 109.16}, "sites": [["Cs", "2e", 0.1864, 0.25, 0.4219], ["Ba", "2e", 0.2744, 0.25, 0.9611], ["Nb", "2e", 0.6893, 0.25, 0.8021], ["S", "2e", 0.8694, 0.25, 0.046], ["S", "2e", 0.9006, 0.25, 0.6678], ["S", "4f", 0.5186, 0.0069, 0.2437]], "relaxed_in": "r²SCAN+rVV10", "starting_structure": "a calculated one from the Alexandria database"}, "ground_state": {"method": "r²SCAN+rVV10", "program": "dft", "energy_above_hull_meV_per_atom": 23, "magnetic_order": "none"}, "notes_on_the_results": {"notes": ["The remaining notes are on the crystal's structure and ground state.", "The crystal lies 23 meV per atom above another structure of this formula, one built by analogy with a form of KBaNbS₄, in space group Pnma."]}, "run_times": {"this_property": ["r²SCAN+rVV10 single point with band energies, 5 runs (14 atoms, 24 k-points): from 17 s (bands at 39 k-points) to 45 s (bands at 249 k-points) on 16 vCPUs (Intel Xeon), summing to 2.9 min.", "r²SCAN+rVV10 single point with band energies (14 atoms, 24 k-points, bands at 1 k-point): 20 s on 4 vCPUs (Intel Xeon).", "BoltzTraP2, band interpolation and Boltzmann transport (14 atoms, 9 bands, 506 irreducible k-points): 6 s on 4 vCPUs (AMD EPYC).", "Together these used 48 vCPU-minutes."]}}